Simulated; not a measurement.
{"formula": "Ag2CuAlF6", "space_group": "C2/m", "property": "spin–orbit splittings at the band edges", "method": {"name": "r²SCAN with spin–orbit coupling", "program": "dft", "known_error": "In our tests on 11 semiconductors with no atom heavier than tellurium, r²SCAN's split-off energies were typically 5% under the measured ones (in Carrier and Wei, arXiv:cond-mat/0403409), while its gaps are usually too narrow, and its spin splittings have had only one test against measurement (Sakano et al., arXiv:1205.3005)."}, "notes": ["The bands, and so the gap, were made self-consistent with spin–orbit coupling, with no atom moved.", "The crystal has an inversion, which with time reversal keeps every level twofold, so no band's spins are split.", "Coordinates of k are in the reciprocal axes of the conventional cell.", "The remaining notes are on the crystal's structure and ground state.", "r²SCAN puts Cu's and Ag's filled d levels too high, so such a compound's gap is typically 1 to 2 eV too narrow, and can close."], "structure": {"cell": {"a": 6.694, "b": 8.421, "c": 4.959, "beta": 110.58}, "sites": [["Ag", "4g", 0, 0.1659, 0], ["Cu", "2c", 0, 0, 0.5], ["Al", "2d", 0, 0.5, 0.5], ["F", "4i", 0.2905, 0, 0.6628], ["F", "8j", 0.143, 0.3484, 0.7457]], "relaxed_in": "r²SCAN", "starting_structure": "a calculated one from the Alexandria database"}, "values": {"r²SCAN_gap_without_the_coupling_eV": 1.78, "r²SCAN_gap_with_the_coupling_eV": 1.76, "valence_top_at": "near k = (0.17, 0, 0.17)", "conduction_bottom_at": "Γ", "valence_spin_splitting_meV": 0, "valence_spin_splitting_coefficient_α_eV_Å": 0, "conduction_spin_splitting_meV": 0, "conduction_spin_splitting_coefficient_α_eV_Å": 0}, "ground_state": {"method": "r²SCAN", "program": "dft", "energy_above_hull_meV_per_atom": 95, "magnetic_order": "none"}, "notes_on_the_results": {"notes": ["Without the coupling, neither edge is a threefold level that lies clear of the other bands, so no split-off energy is given."]}, "run_times": {"this_property": ["r²SCAN+SOC single point with band energies (10 atoms, 80 k-points, with a search for the band edges over many further k-points): 10 s on 16 vCPUs (AMD EPYC)."]}}